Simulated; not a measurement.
{"formula": "La3NiGeS7", "space_group": "P1", "property": "band gap", "method": {"name": "HSE06, without phonons or spin–orbit coupling", "program": "dft", "known_error": "In our tests on 44 magnetic insulators of 3d metals, HSE06 missed the measured gap, mostly an edge of absorption, by 0.7 eV on average, and was usually too wide."}, "notes": ["Whether the gap is direct is judged in the zone of the magnetic cell, which is twice as large as the crystal's primitive cell and folds its bands.", "HSE06 can open a false gap in a magnetic chalcogenide, pnictide or intermetallic compound of V, Cr, Fe, Co or Ni that is really a metal, or make a real gap far too wide: in one of our tests three times the measured one.", "The remaining notes are on the crystal's structure and ground state.", "r²SCAN can choose the wrong magnetic order, or give one to a crystal that really has none."], "values": {"band_gap_eV": 2.24, "gap_type": "indirect", "least_direct_gap_eV": 2.28}, "structure": {"cell": {"a": 5.9, "b": 10.365, "c": 10.368, "alpha": 60.11, "beta": 89.91, "gamma": 89.92}, "sites": [["La", "1a", 0, 0, 0], ["La", "1a", 0, 0.8979, 0.5207], ["La", "1a", 0.4937, 0.5381, 0.747], ["La", "1a", 0.4951, 0.6458, 0.2336], ["La", "1a", 0.4977, 0.1291, 0.6435], ["La", "1a", 0.9994, 0.4174, 0.1039], ["Ni", "1a", 0.5653, 0.7673, 0.8746], ["Ni", "1a", 0.9905, 0.7728, 0.8752], ["Ge", "1a", 0.418, 0.1056, 0.2084], ["Ge", "1a", 0.9111, 0.4384, 0.5416], ["S", "1a", 0.0112, 0.6132, 0.7884], ["S", "1a", 0.0123, 0.6848, 0.1215], ["S", "1a", 0.013, 0.0182, 0.7149], ["S", "1a", 0.2683, 0.1864, 0.3525], ["S", "1a", 0.2702, 0.2492, 0.983], ["S", "1a", 0.2702, 0.8805, 0.2886], ["S", "1a", 0.2816, 0.4382, 0.5412], ["S", "1a", 0.5161, 0.9271, 0.9594], ["S", "1a", 0.517, 0.525, 0.0356], ["S", "1a", 0.5183, 0.8604, 0.6295], ["S", "1a", 0.7645, 0.358, 0.3971], ["S", "1a", 0.7642, 0.6637, 0.4616], ["S", "1a", 0.7652, 0.2937, 0.767], ["S", "1a", 0.7876, 0.1048, 0.2079]], "relaxed_in": "r²SCAN", "starting_structure": "a guess, made by putting other elements into another crystal's structure, and relaxing or resizing it with learned potentials"}, "ground_state": {"method": "r²SCAN", "program": "dft", "energy_above_hull_meV_per_atom": 15, "band_gap_eV": 0.32, "magnetic_order": "antiferromagnetic"}, "notes_on_the_results": {"notes": ["The remaining notes are on the crystal's structure and ground state.", "The crystal's relaxation began in space group P6_3 with 24 atoms in the primitive cell, and didn't keep that symmetry."]}, "run_times": {"this_property": ["HSE06 single point (48 atoms, 8 k-points, spin-polarised): 2.6 min on 32 vCPUs (AMD EPYC)."]}}